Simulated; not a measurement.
{"material": "Tm on ZnSe(001)", "family": "semiconductors under one contact", "design": {"semiconductor": "ZnSe", "face": "(001)", "contact": "Tm"}, "name": "Tm on ZnSe(001)", "semiconductor": "ZnSe", "semiconductor_face": "(001)", "contact": "Tm", "contact_structure": "hcp", "contact_space_group": "P6_3/mmc", "spin": "none, so any magnetic order is left out", "terminating_element": null, "segregated_element": null, "method": "Periodic cells of alternating semiconductor and contact, each with two interfaces and its own orientation of the contact, which takes the strain. The learned potential PET-MAD chose each cell's endings and arrangement. Our DFT code then relaxed all but the semiconductor's middle in r²SCAN (PAW, 480 eV). A barrier joins r²SCAN's Fermi level to the bulk's HSE06 band edges through the electrostatic potential in that middle, with spin–orbit coupling in the valence edge. It and the interface energy are means of the cell's two interfaces. The interface energy is against the bulk semiconductor and the strained contact, whose strain energy is the learned potential's, at the chemical potentials given, which are in the middle of any range that is left free, and against the pure element for any added atoms. That with no reservoir has each cell at the potentials that favour it least, of those that the two crystals allow. A relaxation has settled once its forces are under 0.12 eV/Å and the next step promises under 0.03 eV, or once they are under 0.35 eV/Å and two steps have gained under 0.03 eV.", "check_against_measurements": {"summary": "The calculated electron barriers were compared with 84 published values, for cleanly laid metals and a few silicides on 16 semiconductors, and their difference between two semiconductors under one contact was 0.42 eV off (root mean square), or 0.38 eV without two partly finished cases. Diamond, SiC, GaN and ZnO were then set aside, as their barriers had been 0.6 to 1.2 eV off in separate checks of changing the contact, and on the other eleven it was 0.30 eV off, against 0.58 eV for predicting none, with barriers that were 0.16 eV too low on average, and nearly 0.4 eV on ZnS, ZnTe and CdTe. The difference between two contacts on one III–V crystal was worse than predicting none, and so was that between two nitrides or other such compounds on Si or Ge. On Ge, counting a later comparison, six of the seven contacts that were calculated under 0.35 eV measure 0.49 to 0.60. The ordered alloys, InAs, GaSb, AlSb, AlP, BP, BAs, BeTe, CdSe, the polar faces of CdS, compound contacts on any of these but Si and Ge, hole barriers, interface energies and the effect of changing the face are unchecked.", "properties": {"electron barrier": {"bar": "missed, with an error in a change of 0.42 eV, against a bar of 0.40 and 1.50 for predicting no change, once two partly finished cases are counted", "least_change_taken_as_resolved": "0.45 eV"}}, "failed": {"a barrier's change between two contacts on one III–V crystal": "an error in a change of 0.22 eV, against a bar of 0.40 and 0.17 for predicting no change", "a barrier's change between two nitrides or other such compounds on Si or Ge": "an error in a change of 0.36 eV, against a bar of 0.40 and 0.26 for predicting no change"}}, "known_limit": "Where our DFT code holds a lanthanide's 4f shell in the core, it uses pslibrary's PAW files with an added f projector. That projector was set by agreement with VASP, so a repeat in VASP isn't wholly independent.", "notes": ["the 4f electrons of Tm are held in the core, as for a trivalent atom", "every interface is clean and at 0 K; the search lets the outer 3 to 4 Å of each crystal mix, which for a reactive metal can take up most or all of the contact, as that may be only 11 Å thick", "the search is short and can miss the lowest arrangement, and the barriers have no image lowering or band bending", "the k-mesh is shifted to leave out the zone's centre, so states at a band's very edge aren't sampled; a negative barrier means that the Fermi level lies in the band, and its size is rough", "VASP supplied the band edges' small steps from the k-mesh to the true extrema, and the spin–orbit shift", "the learned potential was given Y in place of Tm"], "caution": "Some of these results are doubtful; see the notes after them.", "electron_barrier_eV": 0.29, "hole_barrier_eV": 2.0, "hse06_band_gap_eV": 2.29, "interface_energy_J_per_m2": -2.98, "interface_energy_with_no_reservoir_J_per_m2": -2.23, "values_are": "means over the cells", "cells_without_a_result": 0, "barrier_standard_error_eV": 0.16, "barrier_standard_error_is": "from the difference between a cell's two interfaces", "chemical_potentials_against_the_elements_eV": {"Zn": -0.85, "Se": -0.85, "Tm": 0.0}, "cells": [{"contact_face": "(10-10)", "contact_strains_percent": [3.0, -4.5], "area_angstrom2": 96.3, "formula": "Se57Tm43Zn47", "electron_barrier_eV": 0.44, "hole_barrier_eV": 1.85, "interface_energy_J_per_m2": -3.09, "rough_electron_barriers_at_the_semiconductors_upper_and_lower_faces_from_the_field_in_its_middle_eV": [0.53, 0.35], "k_mesh": [6, 2, 1], "largest_force_eV_per_angstrom": 0.086, "relaxation_settled": true, "thickest_mixed_layer_angstrom": 7.9, "contact_atoms": 43, "contact_atoms_over_3.6_angstrom_from_the_semiconductors": 5, "structure_from_the_learned_potential": {"lattice_angstrom": [[4.007, 4.007, 0.0], [-12.022, 12.022, 0.0], [2.752, -2.868, 38.279]], "species": ["Tm", "Tm", "Tm", "Tm", "Tm", "Se", "Tm", "Tm", "Tm", "Tm", "Se", "Zn", "Se", "Zn", "Tm", "Se", "Se", "Se", "Se", "Zn", "Tm", "Tm", "Tm", "Tm", "Tm", "Zn", "Zn", "Se", "Se", "Se", "Se", "Se", "Se", "Zn", "Zn", "Zn", "Zn", "Zn", "Zn", "Se", "Se", "Se", "Se", "Se", "Se", "Zn", "Zn", "Zn", "Zn", "Zn", "Zn", "Se", "Se", "Se", "Se", "Se", "Se", "Zn", "Zn", "Zn", "Zn", "Zn", "Zn", "Se", "Se", "Se", "Se", "Se", "Se", "Zn", "Zn", "Zn", "Zn", "Zn", "Zn", "Se", "Se", "Se", "Se", "Se", "Se", "Zn", "Zn", "Zn", "Zn", "Zn", "Zn", "Se", "Se", "Se", "Se", "Se", "Se", "Zn", "Zn", "Zn", "Zn", "Zn", "Zn", "Se", "Se", "Se", "Se", "Se", "Se", "Tm", "Zn", "Tm", "Tm", "Zn", "Tm", "Se", "Se", "Se", "Se", "Zn", "Tm", "Se", "Tm", "Tm", "Tm", "Se", "Zn", "Tm", "Zn", "Se", "Tm", "Tm", "Tm", "Tm", "Tm", "Tm", "Tm", "Zn", "Tm", "Tm", "Se", "Tm", "Tm", "Tm", "Tm", "Tm", "Tm", "Tm", "Tm", "Tm", "Tm"], "cartesian_positions_angstrom": [[-4.298, 12.694, -16.231], [-2.561, 5.718, -14.867], [-4.886, 9.346, -16.272], [0.437, 3.362, -15.288], [-8.526, 12.5, -15.478], [-10.392, 10.35, -15.332], [-6.101, 4.653, -13.899], [-5.801, 7.882, -13.645], [-12.056, 12.032, -13.956], [-2.75, 2.483, -13.22], [-9.974, 13.965, -13.449], [-4.449, 10.662, -13.855], [-0.73, 4.514, -12.88], [-6.919, 10.706, -13.714], [-9.409, 9.372, -12.814], [-3.861, 8.002, -11.459], [-4.157, 4.436, -11.785], [-0.864, 1.147, -11.49], [-3.696, 11.563, -11.503], [-7.412, 14.962, -11.248], [1.061, 3.273, -10.882], [-8.693, 12.368, -11.414], [-1.805, 6.064, -10.672], [-5.869, 5.963, -10.235], [-6.065, 9.917, -10.652], [-9.417, 9.964, -9.889], [1.066, 5.986, -9.674], [-1.945, 7.866, -8.414], [-1.954, 4.027, -8.63], [-6.044, 11.964, -8.602], [-10.04, 12.222, -8.763], [-5.99, 8.097, -8.413], [1.946, 3.962, -8.366], [-3.912, 4.0, -7.057], [-8.064, 8.032, -7.07], [4.072, 4.006, -7.147], [-0.049, 3.963, -6.997], [-3.98, 8.02, -7.007], [-8.072, 12.069, -7.175], [-8.04, 10.068, -5.718], [-8.003, 14.037, -5.718], [-3.996, 5.994, -5.663], [-4.002, 10.042, -5.662], [-0.006, 1.948, -5.659], [0.003, 6.005, -5.66], [-2.004, 10.018, -4.25], [-6.011, 10.018, -4.25], [2.004, 6.011, -4.25], [-2.004, 6.011, -4.25], [-6.011, 14.025, -4.25], [2.004, 2.004, -4.25], [-6.011, 8.014, -2.834], [-6.011, 12.022, -2.834], [-2.004, 4.007, -2.834], [-2.004, 8.014, -2.834], [-10.018, 12.022, -2.834], [2.004, 4.007, -2.834], [0.0, 8.014, -1.417], [-4.007, 8.014, -1.417], [4.007, 4.007, -1.417], [0.0, 4.007, -1.417], [-4.007, 12.022, -1.417], [-8.014, 12.022, -1.417], [-4.007, 6.011, 0.0], [-4.007, 10.018, 0.0], [0.0, 2.004, 0.0], [0.0, 6.011, 0.0], [-8.014, 10.018, 0.0], [-8.014, 14.025, 0.0], [2.004, 6.011, 1.417], [-2.004, 6.011, 1.417], [-6.011, 14.025, 1.417], [2.004, 2.004, 1.417], [-2.004, 10.018, 1.417], [-6.011, 10.018, 1.417], [-2.004, 4.007, 2.834], [-2.004, 8.014, 2.834], [-10.018, 12.022, 2.834], [2.004, 4.007, 2.834], [-6.011, 8.014, 2.834], [-6.011, 12.022, 2.834], [4.007, 4.007, 4.25], [0.0, 4.007, 4.25], [-4.007, 12.022, 4.25], [-8.014, 12.022, 4.25], [0.0, 8.014, 4.25], [-4.007, 8.014, 4.25], [0.081, 2.033, 5.635], [0.054, 6.024, 5.722], [-8.078, 10.001, 5.698], [-8.035, 14.042, 5.687], [-3.992, 6.015, 5.626], [-4.063, 9.983, 5.679], [-1.829, 2.18, 7.046], [-2.064, 5.975, 7.069], [2.01, 2.085, 7.126], [-6.066, 14.001, 7.134], [-1.997, 9.976, 6.995], [-6.064, 9.919, 7.111], [1.985, 4.188, 8.546], [-10.217, 12.09, 8.525], [-1.783, 4.124, 8.698], [-6.223, 11.936, 8.522], [-1.645, 7.988, 8.453], [-6.169, 7.864, 8.51], [0.31, 6.217, 9.633], [-4.258, 11.873, 10.121], [-0.216, 0.242, 10.673], [-8.252, 12.014, 10.51], [-1.419, 2.808, 12.219], [-5.98, 5.866, 10.565], [1.989, 1.878, 11.829], [-6.507, 14.166, 11.477], [-4.176, 3.956, 11.993], [-3.78, 7.611, 11.196], [0.939, 4.693, 12.731], [-2.069, 5.83, 12.501], [-6.833, 10.764, 12.718], [-4.652, 12.59, 13.038], [0.214, 1.566, 14.342], [-8.06, 13.822, 13.933], [-6.655, 6.514, 13.326], [-2.67, 2.556, 14.513], [-4.889, 8.763, 13.422], [2.036, 3.781, 15.382], [-9.733, 11.414, 14.763], [-6.966, 10.631, 15.695], [-0.946, 4.875, 15.492], [-7.266, 7.137, 16.03], [-9.988, 9.542, 17.232], [-0.626, 0.152, 18.203], [-2.718, 2.677, 17.506], [-4.804, 4.608, 14.911], [0.43, 2.992, 17.302], [-9.367, 13.043, 17.002], [-3.996, 7.882, 16.594], [-5.213, 10.454, 17.948], [-4.246, 8.312, 19.823], [-7.516, 11.163, 19.493], [1.913, 1.569, 20.196], [-0.008, 4.057, 19.992], [-2.028, 6.056, 18.658], [-7.96, 7.82, 20.15], [-10.684, 10.262, 20.781], [-1.092, 0.462, 21.72], [-3.164, 3.385, 20.996], [-5.186, 5.232, 18.479]]}, "structure_relaxed_in_r2scan": {"lattice_angstrom": [[4.007, 4.007, 0.0], [-12.022, 12.022, 0.0], [3.094, -2.902, 37.304]], "species": ["Tm", "Tm", "Tm", "Tm", "Tm", "Se", "Tm", "Tm", "Tm", "Tm", "Se", "Zn", "Se", "Zn", "Tm", "Se", "Se", "Se", "Se", "Zn", "Tm", "Tm", "Tm", "Tm", "Tm", "Zn", "Zn", "Se", "Se", "Se", "Se", "Se", "Se", "Zn", "Zn", "Zn", "Zn", "Zn", "Zn", "Se", "Se", "Se", "Se", "Se", "Se", "Zn", "Zn", "Zn", "Zn", "Zn", "Zn", "Se", "Se", "Se", "Se", "Se", "Se", "Zn", "Zn", "Zn", "Zn", "Zn", "Zn", "Se", "Se", "Se", "Se", "Se", "Se", "Zn", "Zn", "Zn", "Zn", "Zn", "Zn", "Se", "Se", "Se", "Se", "Se", "Se", "Zn", "Zn", "Zn", "Zn", "Zn", "Zn", "Se", "Se", "Se", "Se", "Se", "Se", "Zn", "Zn", "Zn", "Zn", "Zn", "Zn", "Se", "Se", "Se", "Se", "Se", "Se", "Tm", "Zn", "Tm", "Tm", "Zn", "Tm", "Se", "Se", "Se", "Se", "Zn", "Tm", "Se", "Tm", "Tm", "Tm", "Se", "Zn", "Tm", "Zn", "Se", "Tm", "Tm", "Tm", "Tm", "Tm", "Tm", "Tm", "Zn", "Tm", "Tm", "Se", "Tm", "Tm", "Tm", "Tm", "Tm", "Tm", "Tm", "Tm", "Tm", "Tm"], "cartesian_positions_angstrom": [[-4.718, 13.036, -16.268], [-2.515, 5.611, -14.321], [-6.027, 10.275, -16.198], [0.472, 3.315, -14.916], [-8.594, 12.532, -15.339], [-10.552, 10.484, -14.93], [-5.992, 4.741, -13.591], [-5.472, 8.026, -13.982], [-12.16, 12.173, -13.71], [-2.825, 2.421, -13.217], [-9.862, 13.907, -13.164], [-4.259, 10.808, -14.105], [-0.649, 4.385, -12.553], [-6.818, 10.962, -13.434], [-9.178, 9.405, -12.78], [-3.787, 8.04, -11.431], [-4.0, 4.474, -11.614], [-0.874, 1.166, -11.26], [-3.375, 11.544, -11.72], [-7.293, 14.968, -11.131], [1.193, 3.166, -10.82], [-8.512, 12.336, -11.221], [-1.745, 6.06, -10.533], [-5.778, 6.013, -10.212], [-5.935, 9.895, -10.753], [-9.248, 9.837, -9.898], [1.069, 5.949, -9.608], [-1.954, 7.941, -8.413], [-1.969, 4.02, -8.556], [-6.015, 11.884, -8.642], [-10.028, 12.132, -8.741], [-5.992, 8.121, -8.458], [1.926, 3.908, -8.29], [-3.926, 4.011, -7.056], [-8.05, 8.008, -7.096], [4.062, 3.976, -7.149], [-0.078, 3.952, -6.972], [-4.0, 8.026, -7.038], [-8.052, 12.04, -7.194], [-8.034, 10.039, -5.717], [-7.993, 13.998, -5.709], [-4.003, 6.015, -5.651], [-4.004, 10.038, -5.658], [-0.006, 1.924, -5.638], [-0.002, 6.015, -5.639], [-2.004, 10.018, -4.25], [-6.011, 10.018, -4.25], [2.004, 6.011, -4.25], [-2.004, 6.011, -4.25], [-6.011, 14.025, -4.25], [2.004, 2.004, -4.25], [-6.011, 8.014, -2.834], [-6.011, 12.022, -2.834], [-2.004, 4.007, -2.834], [-2.004, 8.014, -2.834], [-10.018, 12.022, -2.834], [2.004, 4.007, -2.834], [0.0, 8.014, -1.417], [-4.007, 8.014, -1.417], [4.007, 4.007, -1.417], [0.0, 4.007, -1.417], [-4.007, 12.022, -1.417], [-8.014, 12.022, -1.417], [-4.007, 6.011, 0.0], [-4.007, 10.018, 0.0], [0.0, 2.004, 0.0], [0.0, 6.011, 0.0], [-8.014, 10.018, 0.0], [-8.014, 14.025, 0.0], [2.004, 6.011, 1.417], [-2.004, 6.011, 1.417], [-6.011, 14.025, 1.417], [2.004, 2.004, 1.417], [-2.004, 10.018, 1.417], [-6.011, 10.018, 1.417], [-2.004, 4.007, 2.834], [-2.004, 8.014, 2.834], [-10.018, 12.022, 2.834], [2.004, 4.007, 2.834], [-6.011, 8.014, 2.834], [-6.011, 12.022, 2.834], [4.007, 4.007, 4.25], [0.0, 4.007, 4.25], [-4.007, 12.022, 4.25], [-8.014, 12.022, 4.25], [0.0, 8.014, 4.25], [-4.007, 8.014, 4.25], [0.108, 2.027, 5.64], [0.076, 6.02, 5.708], [-8.095, 10.003, 5.691], [-8.045, 14.043, 5.696], [-3.97, 6.019, 5.616], [-4.078, 9.981, 5.671], [-1.799, 2.164, 7.056], [-2.049, 5.963, 7.084], [2.02, 2.112, 7.188], [-6.078, 14.009, 7.164], [-1.994, 9.966, 6.962], [-6.096, 9.916, 7.123], [2.035, 4.213, 8.594], [-10.172, 12.089, 8.57], [-1.738, 4.116, 8.671], [-6.274, 11.931, 8.539], [-1.573, 7.997, 8.399], [-6.218, 7.828, 8.472], [0.344, 6.261, 9.606], [-4.276, 11.722, 10.044], [-0.145, 0.209, 10.697], [-8.253, 12.0, 10.585], [-1.703, 2.506, 12.188], [-5.946, 5.857, 10.529], [2.041, 1.907, 11.762], [-6.442, 14.088, 11.452], [-4.206, 3.966, 11.808], [-3.764, 7.623, 11.056], [0.544, 4.534, 12.711], [-2.151, 5.849, 12.442], [-6.754, 10.471, 12.439], [-4.621, 12.372, 12.892], [0.318, 1.598, 14.259], [-8.007, 14.144, 13.866], [-6.514, 6.448, 13.239], [-2.629, 2.15, 14.65], [-4.797, 8.715, 13.284], [2.017, 3.776, 15.324], [-9.609, 11.622, 14.56], [-6.96, 10.767, 15.35], [-1.028, 4.618, 15.407], [-7.141, 6.898, 15.941], [-9.886, 9.803, 16.907], [-0.346, 0.211, 17.83], [-2.858, 2.369, 17.54], [-4.649, 4.265, 14.656], [0.525, 3.145, 17.496], [-9.244, 13.253, 16.739], [-3.452, 7.081, 15.88], [-5.346, 11.132, 17.529], [-4.805, 8.574, 18.574], [-7.562, 11.451, 19.161], [1.927, 1.797, 19.869], [-0.451, 4.038, 20.183], [-2.295, 5.735, 18.479], [-8.158, 8.115, 19.759], [-10.671, 10.567, 20.48], [-1.188, 0.727, 21.094], [-3.68, 3.33, 20.733], [-5.316, 4.821, 18.011]]}}, {"contact_face": "(10-10)", "contact_strains_percent": [0.7, -2.3], "area_angstrom2": 96.3, "formula": "Se58Tm38Zn48", "electron_barrier_eV": 0.32, "hole_barrier_eV": 1.97, "interface_energy_J_per_m2": -3.04, "depth_of_the_deepest_atom_whose_bonding_differs_from_the_bulks_angstrom": 4.3, "k_mesh": [4, 4, 1], "largest_force_eV_per_angstrom": 0.105, "relaxation_settled": true, "thickest_mixed_layer_angstrom": 5.0, "contact_atoms": 38, "contact_atoms_over_3.6_angstrom_from_the_semiconductors": 3, "structure_from_the_learned_potential": {"lattice_angstrom": [[4.007, 8.015, 0.0], [-8.015, 8.015, 0.0], [0.048, 3.909, 36.82]], "species": ["Tm", "Tm", "Tm", "Se", "Tm", "Tm", "Se", "Se", "Tm", "Tm", "Zn", "Zn", "Se", "Se", "Se", "Tm", "Tm", "Zn", "Zn", "Se", "Se", "Tm", "Tm", "Tm", "Tm", "Tm", "Zn", "Zn", "Se", "Se", "Se", "Se", "Se", "Se", "Zn", "Zn", "Zn", "Zn", "Zn", "Zn", "Se", "Se", "Se", "Se", "Se", "Se", "Zn", "Zn", "Zn", "Zn", "Zn", "Zn", "Se", "Se", "Se", "Se", "Se", "Se", "Zn", "Zn", "Zn", "Zn", "Zn", "Zn", "Se", "Se", "Se", "Se", "Se", "Se", "Zn", "Zn", "Zn", "Zn", "Zn", "Zn", "Se", "Se", "Se", "Se", "Se", "Se", "Zn", "Zn", "Zn", "Zn", "Zn", "Zn", "Se", "Se", "Se", "Se", "Se", "Se", "Zn", "Zn", "Zn", "Zn", "Zn", "Zn", "Se", "Se", "Se", "Se", "Se", "Se", "Tm", "Zn", "Zn", "Tm", "Se", "Tm", "Tm", "Se", "Zn", "Tm", "Zn", "Zn", "Se", "Se", "Se", "Se", "Tm", "Zn", "Tm", "Tm", "Tm", "Se", "Se", "Tm", "Tm", "Tm", "Tm", "Tm", "Tm", "Tm", "Tm", "Tm", "Tm", "Tm", "Tm", "Tm", "Tm", "Tm"], "cartesian_positions_angstrom": [[1.028, 2.7, -16.017], [-1.682, 6.98, -15.495], [2.044, 8.592, -15.752], [-0.024, 10.569, -15.251], [-4.872, 5.305, -15.22], [-4.389, 13.16, -15.174], [-7.067, 7.735, -15.406], [0.917, 5.896, -15.013], [-2.991, 10.046, -14.248], [-1.685, 3.77, -13.68], [-5.959, 11.483, -13.346], [-3.78, 7.196, -13.214], [-2.446, 12.452, -13.026], [-1.219, 8.033, -12.694], [2.115, 9.112, -12.942], [-7.098, 8.89, -12.826], [1.301, 6.512, -12.312], [-4.402, 9.178, -11.786], [0.401, 3.799, -11.516], [-3.535, 3.777, -11.424], [-4.129, 14.816, -11.181], [-4.427, 11.992, -10.934], [-1.57, 9.966, -10.678], [-5.456, 6.058, -10.82], [-1.921, 5.983, -10.679], [-1.622, 1.976, -10.218], [-6.496, 9.908, -10.092], [-4.109, 9.09, -9.457], [-2.067, 12.071, -8.777], [-1.955, 8.002, -8.601], [-6.004, 11.972, -8.568], [1.831, 7.856, -8.575], [-6.043, 7.841, -8.475], [-1.893, 4.154, -8.448], [0.011, 12.029, -7.186], [-4.017, 12.023, -7.14], [3.819, 7.99, -7.109], [0.066, 4.04, -7.022], [0.031, 8.059, -7.008], [-4.079, 7.978, -6.95], [0.002, 1.981, -5.699], [0.005, 6.039, -5.641], [-0.023, 10.084, -5.696], [-4.011, 5.952, -5.68], [-3.988, 10.036, -5.687], [-4.01, 14.007, -5.702], [-6.011, 6.011, -4.25], [-6.011, 10.018, -4.25], [2.004, 6.011, -4.25], [-2.004, 2.004, -4.25], [-2.004, 6.011, -4.25], [-2.004, 10.018, -4.25], [-6.011, 8.014, -2.834], [-6.011, 12.022, -2.834], [2.004, 8.014, -2.834], [-2.004, 4.007, -2.834], [-2.004, 8.014, -2.834], [-2.004, 12.022, -2.834], [-4.007, 4.007, -1.417], [-4.007, 8.014, -1.417], [-4.007, 12.022, -1.417], [-8.014, 8.014, -1.417], [0.0, 4.007, -1.417], [0.0, 8.014, -1.417], [-4.007, 6.011, 0.0], [-4.007, 10.018, 0.0], [-4.007, 14.025, 0.0], [0.0, 2.004, 0.0], [0.0, 6.011, 0.0], [0.0, 10.018, 0.0], [-2.004, 2.004, 1.417], [-2.004, 6.011, 1.417], [-2.004, 10.018, 1.417], [-6.011, 6.011, 1.417], [-6.011, 10.018, 1.417], [2.004, 6.011, 1.417], [-2.004, 4.007, 2.834], [-2.004, 8.014, 2.834], [-2.004, 12.022, 2.834], [-6.011, 8.014, 2.834], [-6.011, 12.022, 2.834], [2.004, 8.014, 2.834], [-8.014, 8.014, 4.25], [0.0, 4.007, 4.25], [0.0, 8.014, 4.25], [-4.007, 4.007, 4.25], [-4.007, 8.014, 4.25], [-4.007, 12.022, 4.25], [0.017, 1.997, 5.692], [0.044, 6.011, 5.677], [-0.06, 10.001, 5.635], [-4.059, 6.026, 5.684], [-3.949, 10.031, 5.692], [-4.028, 14.031, 5.724], [1.924, 9.9, 6.976], [-5.932, 10.031, 7.044], [-1.989, 5.98, 6.983], [1.991, 6.08, 7.16], [-6.052, 6.071, 7.142], [-1.975, 10.112, 7.154], [-2.105, 3.906, 8.322], [-2.016, 7.992, 8.388], [-5.924, 12.019, 8.574], [-6.216, 8.119, 8.641], [-1.701, 12.105, 8.659], [1.988, 8.085, 8.673], [-0.091, 2.59, 9.694], [-4.099, 7.242, 9.579], [-4.187, 15.381, 10.441], [-3.809, 12.3, 10.387], [-0.704, 4.859, 11.241], [-3.492, 4.451, 10.789], [-1.587, 7.656, 11.12], [-3.746, 9.716, 11.401], [1.689, 9.127, 11.016], [-5.504, 7.679, 12.184], [-0.066, 1.129, 12.368], [-0.241, 10.132, 12.286], [-2.372, 13.051, 12.851], [-6.155, 12.021, 13.687], [0.624, 7.594, 12.927], [-3.074, 6.399, 13.181], [3.111, 6.476, 13.208], [-1.836, 2.694, 13.097], [-0.576, 5.313, 14.121], [-3.694, 10.829, 14.07], [-4.133, 4.105, 14.491], [-5.174, 8.602, 14.936], [-1.391, 9.623, 14.883], [0.423, 1.966, 15.182], [1.192, 8.766, 15.483], [-6.491, 6.247, 15.756], [-2.808, 7.428, 15.968], [-5.428, 12.693, 16.499], [-1.969, 10.938, 17.446], [-4.453, 15.61, 18.301], [-2.383, 4.284, 17.334], [-5.064, 9.286, 17.801], [0.082, 6.434, 17.684], [0.935, 9.616, 18.982], [-5.279, 5.922, 19.086], [0.392, 3.036, 18.672], [-2.278, 7.862, 19.545], [-4.408, 12.302, 19.815]]}, "structure_relaxed_in_r2scan": {"lattice_angstrom": [[4.007, 8.015, 0.0], [-8.015, 8.015, 0.0], [0.093, 4.127, 36.133]], "species": ["Tm", "Tm", "Tm", "Se", "Tm", "Tm", "Se", "Se", "Tm", "Tm", "Zn", "Zn", "Se", "Se", "Se", "Tm", "Tm", "Zn", "Zn", "Se", "Se", "Tm", "Tm", "Tm", "Tm", "Tm", "Zn", "Zn", "Se", "Se", "Se", "Se", "Se", "Se", "Zn", "Zn", "Zn", "Zn", "Zn", "Zn", "Se", "Se", "Se", "Se", "Se", "Se", "Zn", "Zn", "Zn", "Zn", "Zn", "Zn", "Se", "Se", "Se", "Se", "Se", "Se", "Zn", "Zn", "Zn", "Zn", "Zn", "Zn", "Se", "Se", "Se", "Se", "Se", "Se", "Zn", "Zn", "Zn", "Zn", "Zn", "Zn", "Se", "Se", "Se", "Se", "Se", "Se", "Zn", "Zn", "Zn", "Zn", "Zn", "Zn", "Se", "Se", "Se", "Se", "Se", "Se", "Zn", "Zn", "Zn", "Zn", "Zn", "Zn", "Se", "Se", "Se", "Se", "Se", "Se", "Tm", "Zn", "Zn", "Tm", "Se", "Tm", "Tm", "Se", "Zn", "Tm", "Zn", "Zn", "Se", "Se", "Se", "Se", "Tm", "Zn", "Tm", "Tm", "Tm", "Se", "Se", "Tm", "Tm", "Tm", "Tm", "Tm", "Tm", "Tm", "Tm", "Tm", "Tm", "Tm", "Tm", "Tm", "Tm", "Tm"], "cartesian_positions_angstrom": [[1.154, 2.638, -15.76], [-1.659, 6.916, -15.241], [2.086, 8.709, -15.636], [-0.004, 10.627, -15.076], [-4.85, 5.359, -14.982], [-4.409, 13.232, -14.805], [-7.052, 7.752, -15.118], [1.001, 6.104, -14.721], [-2.991, 10.03, -14.307], [-1.766, 3.764, -13.522], [-5.993, 11.461, -13.125], [-3.852, 7.3, -13.07], [-2.414, 12.296, -12.911], [-1.26, 7.96, -12.524], [2.031, 9.118, -12.762], [-7.276, 8.947, -12.635], [1.271, 6.547, -12.063], [-4.558, 9.483, -11.968], [0.336, 3.864, -11.391], [-3.581, 3.752, -11.27], [-4.097, 14.733, -11.229], [-4.438, 12.018, -10.806], [-1.685, 9.952, -10.705], [-5.476, 5.933, -10.813], [-2.021, 6.018, -10.541], [-1.678, 2.071, -10.098], [-6.536, 9.947, -9.984], [-4.154, 8.474, -9.94], [-2.084, 12.016, -8.758], [-1.916, 8.078, -8.582], [-6.013, 11.99, -8.516], [1.864, 7.873, -8.602], [-6.054, 7.771, -8.473], [-1.894, 4.192, -8.362], [-0.023, 12.051, -7.173], [-4.015, 12.006, -7.138], [3.85, 7.974, -7.154], [0.082, 4.038, -6.977], [0.053, 8.075, -7.045], [-4.049, 8.005, -7.062], [0.002, 1.961, -5.681], [0.011, 6.065, -5.625], [-0.018, 10.087, -5.68], [-4.011, 5.994, -5.678], [-3.989, 10.016, -5.685], [-4.014, 14.004, -5.686], [-6.011, 6.011, -4.25], [-6.011, 10.018, -4.25], [2.004, 6.011, -4.25], [-2.004, 2.004, -4.25], [-2.004, 6.011, -4.25], [-2.004, 10.018, -4.25], [-6.011, 8.014, -2.834], [-6.011, 12.022, -2.834], [2.004, 8.014, -2.834], [-2.004, 4.007, -2.834], [-2.004, 8.014, -2.834], [-2.004, 12.022, -2.834], [-4.007, 4.007, -1.417], [-4.007, 8.014, -1.417], [-4.007, 12.022, -1.417], [-8.014, 8.014, -1.417], [0.0, 4.007, -1.417], [0.0, 8.014, -1.417], [-4.007, 6.011, 0.0], [-4.007, 10.018, 0.0], [-4.007, 14.025, 0.0], [0.0, 2.004, 0.0], [0.0, 6.011, 0.0], [0.0, 10.018, 0.0], [-2.004, 2.004, 1.417], [-2.004, 6.011, 1.417], [-2.004, 10.018, 1.417], [-6.011, 6.011, 1.417], [-6.011, 10.018, 1.417], [2.004, 6.011, 1.417], [-2.004, 4.007, 2.834], [-2.004, 8.014, 2.834], [-2.004, 12.022, 2.834], [-6.011, 8.014, 2.834], [-6.011, 12.022, 2.834], [2.004, 8.014, 2.834], [-8.014, 8.014, 4.25], [0.0, 4.007, 4.25], [0.0, 8.014, 4.25], [-4.007, 4.007, 4.25], [-4.007, 8.014, 4.25], [-4.007, 12.022, 4.25], [0.042, 1.998, 5.678], [0.053, 6.005, 5.664], [-0.049, 10.0, 5.632], [-4.041, 6.022, 5.68], [-3.951, 10.028, 5.703], [-4.021, 14.015, 5.704], [1.955, 9.873, 6.986], [-5.927, 10.012, 7.108], [-1.964, 5.992, 7.022], [2.001, 6.031, 7.177], [-6.049, 6.041, 7.147], [-1.962, 10.072, 7.194], [-2.124, 3.905, 8.293], [-1.972, 7.981, 8.45], [-5.933, 11.993, 8.632], [-6.209, 8.06, 8.626], [-1.745, 12.087, 8.661], [2.017, 8.034, 8.616], [-0.166, 2.706, 9.766], [-4.106, 7.195, 9.566], [-4.212, 15.36, 10.374], [-3.796, 12.256, 10.401], [-0.832, 4.901, 11.23], [-3.532, 4.449, 10.715], [-1.674, 7.727, 11.187], [-3.808, 9.718, 11.421], [1.478, 9.284, 10.824], [-5.585, 7.683, 12.148], [-0.165, 1.147, 12.289], [-0.25, 10.232, 12.247], [-2.415, 13.076, 12.818], [-6.21, 12.086, 13.588], [0.639, 7.6, 12.769], [-3.147, 6.379, 13.116], [3.079, 6.473, 13.152], [-1.821, 2.783, 13.158], [-0.57, 5.407, 14.059], [-3.821, 10.86, 14.091], [-4.179, 4.111, 14.381], [-5.298, 8.558, 14.755], [-1.47, 9.601, 14.56], [0.365, 2.042, 15.072], [1.091, 8.81, 15.35], [-6.592, 6.228, 15.653], [-2.892, 7.431, 15.808], [-5.548, 12.899, 16.305], [-1.789, 10.925, 17.126], [-4.35, 15.73, 18.14], [-2.256, 4.22, 16.958], [-5.067, 9.388, 17.465], [-0.098, 6.456, 17.484], [1.04, 9.73, 18.689], [-5.01, 5.956, 18.622], [0.438, 3.12, 18.385], [-2.211, 8.199, 19.2], [-4.226, 12.353, 19.257]]}}, {"contact_face": "(10-10)", "contact_strains_percent": [6.1, 3.0], "area_angstrom2": 64.2, "formula": "Se38Tm24Zn30", "electron_barrier_eV": 0.12, "hole_barrier_eV": 2.17, "interface_energy_J_per_m2": -2.82, "rough_electron_barriers_at_the_semiconductors_upper_and_lower_faces_from_the_field_in_its_middle_eV": [-0.37, 0.6], "k_mesh": [6, 2, 1], "largest_force_eV_per_angstrom": 0.11, "relaxation_settled": true, "thickest_mixed_layer_angstrom": 4.3, "contact_atoms": 24, "contact_atoms_over_3.6_angstrom_from_the_semiconductors": 6, "structure_from_the_learned_potential": {"lattice_angstrom": [[4.007, 4.007, 0.0], [-8.015, 8.015, 0.0], [-2.196, 0.845, 35.839]], "species": ["Tm", "Tm", "Tm", "Tm", "Tm", "Tm", "Se", "Se", "Se", "Zn", "Se", "Se", "Tm", "Tm", "Tm", "Zn", "Zn", "Se", "Se", "Se", "Se", "Zn", "Zn", "Zn", "Zn", "Se", "Se", "Se", "Se", "Zn", "Zn", "Zn", "Zn", "Se", "Se", "Se", "Se", "Zn", "Zn", "Zn", "Zn", "Se", "Se", "Se", "Se", "Zn", "Zn", "Zn", "Zn", "Se", "Se", "Se", "Se", "Zn", "Zn", "Zn", "Zn", "Se", "Se", "Se", "Se", "Zn", "Zn", "Zn", "Zn", "Se", "Se", "Se", "Se", "Tm", "Zn", "Zn", "Tm", "Tm", "Se", "Se", "Zn", "Se", "Se", "Se", "Tm", "Tm", "Tm", "Tm", "Tm", "Tm", "Tm", "Tm", "Tm", "Tm", "Tm", "Tm"], "cartesian_positions_angstrom": [[1.593, 5.566, -15.316], [-3.712, 10.879, -15.286], [-1.021, 8.218, -15.236], [0.969, 2.187, -14.152], [-4.36, 7.559, -14.022], [-1.622, 4.805, -13.493], [2.924, 4.248, -13.172], [0.336, 6.864, -13.071], [-2.373, 9.679, -13.046], [-4.879, 9.742, -12.065], [-3.189, 6.408, -11.612], [0.014, 3.018, -11.509], [-6.978, 7.992, -11.258], [-0.988, 8.275, -10.995], [1.568, 5.571, -10.767], [-5.25, 10.215, -9.718], [-1.203, 5.806, -9.619], [-2.112, 3.779, -8.632], [-6.002, 8.058, -8.63], [-2.005, 8.056, -8.449], [2.06, 4.097, -8.414], [-0.104, 3.956, -7.127], [-4.016, 8.003, -7.081], [-3.999, 4.007, -7.061], [-7.923, 8.066, -7.032], [0.008, 2.025, -5.648], [-0.016, 5.972, -5.695], [-4.008, 6.016, -5.673], [-4.005, 10.028, -5.689], [-6.011, 6.011, -4.25], [2.004, 2.004, -4.25], [-2.004, 2.004, -4.25], [-2.004, 6.011, -4.25], [-6.011, 8.014, -2.834], [2.004, 4.007, -2.834], [-2.004, 4.007, -2.834], [-2.004, 8.014, -2.834], [0.0, 8.014, -1.417], [-4.007, 8.014, -1.417], [4.007, 4.007, -1.417], [0.0, 4.007, -1.417], [-4.007, 6.011, 0.0], [-4.007, 10.018, 0.0], [0.0, 2.004, 0.0], [0.0, 6.011, 0.0], [-2.004, 2.004, 1.417], [-2.004, 6.011, 1.417], [-2.004, 10.018, 1.417], [2.004, 2.004, 1.417], [-2.004, 4.007, 2.834], [-2.004, 8.014, 2.834], [-6.011, 8.014, 2.834], [2.004, 4.007, 2.834], [4.007, 4.007, 4.25], [0.0, 4.007, 4.25], [0.0, 8.014, 4.25], [-4.007, 8.014, 4.25], [0.136, 2.013, 5.638], [-0.086, 6.036, 5.808], [-4.152, 5.992, 5.691], [-3.932, 9.994, 5.698], [-2.318, 6.199, 7.13], [-1.875, 2.286, 6.818], [-5.874, 9.835, 7.082], [-2.052, 9.922, 7.279], [2.064, 4.103, 8.189], [-5.935, 7.958, 8.668], [-2.02, 7.946, 8.782], [-1.994, 3.976, 8.715], [0.002, 5.998, 9.022], [-0.02, 1.103, 9.337], [1.465, 2.975, 10.265], [-6.392, 8.32, 11.579], [-1.238, 3.081, 11.497], [-4.422, 10.339, 11.569], [0.678, 5.184, 11.636], [-1.989, 7.754, 11.593], [-2.631, 4.456, 13.412], [-5.118, 6.924, 13.484], [0.135, 1.686, 13.49], [2.131, 3.704, 13.972], [-0.568, 6.396, 14.034], [-3.265, 9.08, 14.071], [-1.248, 3.067, 15.513], [-6.526, 8.345, 15.555], [-3.868, 5.688, 15.621], [-4.55, 10.375, 17.398], [0.758, 5.067, 17.382], [-1.904, 7.733, 17.387], [0.118, 1.688, 18.637], [-2.597, 4.411, 18.724], [-5.193, 7.027, 18.772]]}, "structure_relaxed_in_r2scan": {"lattice_angstrom": [[4.007, 4.007, 0.0], [-8.015, 8.015, 0.0], [-2.11, 0.934, 35.381]], "species": ["Tm", "Tm", "Tm", "Tm", "Tm", "Tm", "Se", "Se", "Se", "Zn", "Se", "Se", "Tm", "Tm", "Tm", "Zn", "Zn", "Se", "Se", "Se", "Se", "Zn", "Zn", "Zn", "Zn", "Se", "Se", "Se", "Se", "Zn", "Zn", "Zn", "Zn", "Se", "Se", "Se", "Se", "Zn", "Zn", "Zn", "Zn", "Se", "Se", "Se", "Se", "Zn", "Zn", "Zn", "Zn", "Se", "Se", "Se", "Se", "Zn", "Zn", "Zn", "Zn", "Se", "Se", "Se", "Se", "Zn", "Zn", "Zn", "Zn", "Se", "Se", "Se", "Se", "Tm", "Zn", "Zn", "Tm", "Tm", "Se", "Se", "Zn", "Se", "Se", "Se", "Tm", "Tm", "Tm", "Tm", "Tm", "Tm", "Tm", "Tm", "Tm", "Tm", "Tm", "Tm"], "cartesian_positions_angstrom": [[1.557, 5.507, -15.184], [-3.793, 10.844, -15.136], [-1.081, 8.208, -15.138], [0.882, 2.166, -13.985], [-4.388, 7.495, -13.918], [-1.807, 4.896, -13.78], [2.873, 4.178, -13.019], [0.328, 6.805, -13.003], [-2.424, 9.692, -12.921], [-4.867, 9.626, -12.001], [-3.14, 6.242, -11.537], [0.136, 2.793, -11.255], [-7.055, 8.01, -11.124], [-1.017, 8.197, -11.058], [1.59, 5.563, -10.708], [-5.301, 10.215, -9.686], [-1.187, 5.777, -9.642], [-2.089, 3.763, -8.6], [-6.018, 8.052, -8.556], [-1.987, 8.098, -8.495], [2.063, 4.122, -8.368], [-0.101, 3.976, -7.141], [-3.981, 8.012, -7.126], [-4.005, 4.028, -7.101], [-7.926, 8.088, -7.012], [0.011, 2.05, -5.62], [-0.017, 5.996, -5.68], [-4.003, 6.031, -5.67], [-4.002, 10.023, -5.674], [-6.011, 6.011, -4.25], [2.004, 2.004, -4.25], [-2.004, 2.004, -4.25], [-2.004, 6.011, -4.25], [-6.011, 8.014, -2.834], [2.004, 4.007, -2.834], [-2.004, 4.007, -2.834], [-2.004, 8.014, -2.834], [0.0, 8.014, -1.417], [-4.007, 8.014, -1.417], [4.007, 4.007, -1.417], [0.0, 4.007, -1.417], [-4.007, 6.011, 0.0], [-4.007, 10.018, 0.0], [0.0, 2.004, 0.0], [0.0, 6.011, 0.0], [-2.004, 2.004, 1.417], [-2.004, 6.011, 1.417], [-2.004, 10.018, 1.417], [2.004, 2.004, 1.417], [-2.004, 4.007, 2.834], [-2.004, 8.014, 2.834], [-6.011, 8.014, 2.834], [2.004, 4.007, 2.834], [4.007, 4.007, 4.25], [0.0, 4.007, 4.25], [0.0, 8.014, 4.25], [-4.007, 8.014, 4.25], [0.118, 2.0, 5.578], [-0.086, 6.04, 5.734], [-4.136, 5.996, 5.707], [-3.926, 9.978, 5.703], [-2.278, 6.089, 7.175], [-1.868, 2.18, 6.828], [-5.921, 9.786, 7.066], [-2.038, 9.899, 7.364], [1.876, 4.035, 8.078], [-6.109, 7.985, 8.656], [-1.949, 7.868, 8.8], [-1.955, 3.928, 8.675], [0.083, 5.935, 9.084], [-0.404, 1.023, 9.582], [1.536, 3.102, 10.435], [-6.436, 8.469, 11.456], [-1.144, 3.11, 11.426], [-4.266, 10.305, 11.749], [0.552, 5.412, 11.722], [-1.97, 7.831, 11.668], [-2.588, 4.483, 13.347], [-5.142, 7.084, 13.406], [0.148, 1.748, 13.418], [2.162, 3.749, 14.004], [-0.568, 6.481, 14.114], [-3.218, 9.15, 14.137], [-1.226, 3.14, 15.453], [-6.533, 8.442, 15.504], [-3.864, 5.776, 15.484], [-4.55, 10.459, 17.253], [0.801, 5.115, 17.22], [-1.88, 7.8, 17.256], [0.126, 1.764, 18.425], [-2.563, 4.458, 18.458], [-5.184, 7.114, 18.49]]}}], "notes_on_the_results": {"notes": ["in cells 1, 2 and 3 the two interfaces together are rich in the semiconductor's anions, as the search could choose among a face's endings and add atoms; a real contact with fewer to draw on could have another barrier", "at electron barriers under 0.22 eV the Fermi level is inside r²SCAN's own conduction band, whose electrons may hold the barrier up", "in all of its cells the two crystals have mixed, so the interface isn't abrupt: the barrier there is that of the mixed layer found, and not of the contact's own crystal and face, and the interface energy includes the heat of that reaction, as far as this thin cell and short search let it go", "the search could add or remove atoms at the chemical potentials given, as if from a reservoir, and the interface energy includes what that gained; had the two crystals been their only source, with pure elements left over, the same cells would give −2.23 J/m², or less if those elements reacted in turn", "in cells 1 and 2 the thin contact has sheared, changed its structure or lost its order, as most atoms in its middle have left its crystal's sites, and the interface energy includes what that gained", "the learned potential has this contact's own cell up to 4% from r²SCAN's, so its choice of cells, and the strain energy that the interface energy rests on, are less sure", "the calculated gap is 0.2 to 0.4 eV narrower than the measured one"]}, "run_times": ["structure search with the learned potential PET-MAD, 3 runs (92 to 147 atoms): 273 to 447 s each on 16 vCPUs (Intel Xeon).", "r²SCAN relaxation in our DFT code, 3 runs (92 to 147 atoms): 397 to 1,250 s each on 16 vCPUs (AMD EPYC, Intel Xeon).", "r²SCAN single point in our DFT code (147 atoms): 348 s on 60 vCPUs (AMD EPYC).", "r²SCAN single point in our DFT code (144 atoms): 173 s on 60 vCPUs (AMD EPYC).", "r²SCAN single point in our DFT code (92 atoms): 168 s on 16 vCPUs (AMD EPYC)."]}